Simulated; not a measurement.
{"formula": "Sc4PS3", "space_group": "I4/mmm", "property": "optical response and colour of a metal", "method": {"name": "r²SCAN", "program": "dft", "known_error": "In our tests on 21 metals, its reflectance near 633 nm missed the measured one by 4 percentage points in the median, but by 19 to 28 in copper, TiN and AuAl₂, and in an earlier test by 38 in VN."}, "notes": ["The spectrum is that of independent particles, without local fields or spin–orbit coupling. The free electrons' damping isn't calculated, but taken as 0.1 eV. The transitions between bands are smeared by 0.1 eV, and their lifetimes, which would smooth peaks and dips, are left out.", "A reflectance is a flat surface's at normal incidence, and the colour is that of its mirror reflection in daylight. They and ε are means over polarisations. The film is free-standing and has that mean ε, and the sunlight is AM1.5G. The sphere is far smaller than the wavelength, and a value for a range is a mean over photon energy. The dip is the lowest clear local minimum from 390 to 750 nm, and its place is only rough.", "The lowest plasmon is taken as the first energy at which ε₁ rises through zero with an ε₂ under 2, or under 5 if that zero is sharp. The strongest peak of energy loss can lie far higher."], "structure": {"cell": {"a": 5.234, "c": 10.498}, "sites": [["Sc", "4c", 0, 0.5, 0], ["Sc", "4e", 0, 0, 0.2419], ["P", "2a", 0, 0, 0], ["S", "2b", 0, 0, 0.5], ["S", "4d", 0, 0.5, 0.25]], "relaxed_in": "r²SCAN", "starting_structure": "a calculated one from the Alexandria database"}, "values": {"unscreened_plasma_energy_of_free_electrons_eV": 5.1, "least_unscreened_plasma_energy_over_polarisations_eV": 3.23, "polarisation_of_plasmon_and_onset": "across c", "lowest_plasmon_eV": 2.15, "interband_onset_eV": null, "width_of_clear_window_above_plasmon_eV": 0.0, "reflectance_percent": {"450 nm": 17, "550 nm": 14, "633 nm": 49, "650 nm": 56}, "permittivity_at_633_nm": {"ε1": -2.0, "ε2": 2.0}, "dip_in_reflectance": {"wavelength_nm": 520, "reflectance_percent": 9}, "interband_ε2": {"0.5 eV": 66, "0.75 eV": 14, "1 eV": 4.8, "1.25 eV": 2.5, "1.5 eV": 1.9, "2 eV": 1.7, "3 eV": 3.4, "5 eV": 6.7}, "plasmonic_quality_−ε1/ε2_at_633_nm": 0.98, "colour_CIELAB": {"L*": 52, "a*": 37, "b*": 9, "C*": 38}, "sunlight_absorbed_by_an_opaque_piece_percent": 40, "daylight_through_a_10_nm_film_percent": 81, "width_of_hyperbolic_range_eV": 0.0, "absorption_of_a_small_sphere_in_water_um2_per_um3": {"400 to 700 nm": 29, "700 to 1350 nm": 13}, "mean_interband_ε2_from_800_to_2500_nm": 12}, "ground_state": {"method": "r²SCAN", "program": "dft", "energy_above_hull_meV_per_atom": 0, "magnetic_order": "none"}, "notes_on_the_results": {"notes": ["The free electrons' plasma energy is 5.10 eV (5.8 across c and 3.2 along c). The plasmon is given for light polarised across c, where the crystal conducts best. With the transitions between bands, the lowest plasmon lies at 2.15 eV, where that polarisation's ε₁ rises through zero and ε₂, with the free electrons' part, is 1.8. By axis, the lowest plasmons are: 2.15 eV across c and 2.25 eV (a zero at 0.23 eV is too damped) along c.", "Up to 8 eV, the mean ε₂ of the transitions between bands has a local peak of 8.5 at 5.7 eV. For light polarised across c, the ε₂ of the transitions between bands is already over 1 at 0.3 eV, the lowest energy that is looked at, so no onset is given. It is over 1 at the plasmon, so no clear window, in which it would stay under 1, opens there.", "At 633 nm, depending on the polarisation, it reflects 47% across c and 53% along c, a contrast of 6 points.", "Between 0.5 and 5 eV, a small sphere of it in water absorbs with its most prominent peak at 1.82 eV, where its cross-section for each volume is 99 μm² per μm³ and ε is −3.4 + 1.7i for the polarisation that absorbs most. The sphere's plasmon needs ε₁ near −3.5 and a small ε₂.", "From 0.3 eV, the lowest energy that is looked at, to 0.39 eV, ε₁ is negative for one polarisation and positive for another, and that is the widest of several such stretches. But to count as hyperbolic it has to be larger in size than ε₂ in both, and no such range is 0.05 eV wide. Within that stretch it comes nearest at 0.30 eV, where ε is −336 + 143i across c and 45 + 183i along c."]}, "run_times": {"this_property": ["r²SCAN single point with independent-particle optics (8 atoms, 432 k-points, 99 bands, k·p interpolation between the k-points): 52 s on 4 vCPUs (AMD EPYC)."]}}